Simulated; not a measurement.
{"formula": "Na3Cu2IrO6", "space_group": "C2/m", "property": "altermagnetism and spin splitting", "method": {"name": "r²SCAN+U (U = 3 eV on Cu)", "program": "dft", "known_error": "Its classing of a given order agreed with a second analysis for all 137 antiferromagnets in our tests, so it is as sure as the calculated order and structure."}, "notes": ["In the calculated order, spins are opposed in all of the Cu–Cu pairs at 2.95 Å and in none of the Cu–Ir pairs at 2.96 Å. The real crystal's pattern can be another.", "The values leave out spin–orbit coupling.", "The remaining notes are on the crystal's structure and ground state.", "The magnetic orders were compared without spin–orbit coupling, which is strong on Ir, and can change which is lowest.", "r²SCAN+U can choose the wrong magnetic order, or give one to a crystal that really has none.", "Where Cu is beyond divalent, the gap and the moments can be false: r²SCAN with a U gave both to LaCuO₃, whose films are paramagnetic metals (Wang et al., arXiv:2504.07369, 2025)."], "caution": "The crystal's structure or ground state is in some doubt; see the notes after the results.", "structure": {"cell": {"a": 5.638, "b": 8.87, "c": 5.67, "beta": 112.95}, "sites": [["Na", "2a", 0, 0, 0], ["Na", "4g", 0, 0.3301, 0], ["Cu", "4h", 0, 0.1662, 0.5], ["Ir", "2d", 0, 0.5, 0.5], ["O", "4i", 0.2472, 0, 0.6771], ["O", "8j", 0.2066, 0.3368, 0.7183]], "relaxed_in": "r²SCAN+U (U = 3 eV on Cu)", "starting_structure": "a calculated one, made by putting other elements into a structure from the Materials Project or the Crystallography Open Database and relaxing it with the learned potential PET-OMat"}, "values": {"is_altermagnet": false, "largest_spin_moment_within_a_sphere_μB": 0.8}, "ground_state": {"method": "r²SCAN+U", "program": "dft", "energy_above_hull_meV_per_atom": 29, "magnetic_order": "antiferromagnetic"}, "notes_on_the_results": {"notes": ["It isn't an altermagnet, since a translation takes one spin's atoms to the other's, which makes the two spins' bands the same at every k-point. None of the orders that were searched is one.", "The remaining notes are on the crystal's structure and ground state.", "In its magnetic order, a distortion strains the crystal by up to 0.8% and shifts atoms by up to 0.06 Å, which is averaged out in the structure that is given.", "The crystal has moments on Ir, which has no U, and in our tests on such compounds the gap in r²SCAN+U was typically a third of HSE06's."]}}